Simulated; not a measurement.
{"formula": "Cs2NaBiBr6", "space_group": "Fm-3m", "property": "effective masses", "method": {"name": "r²SCAN+rVV10 without spin–orbit coupling or phonons, as the bare bands' conductivity masses, averaged over each edge's carriers at 300 K", "program": "The DFT code and BoltzTraP2 26.3.1", "known_error": "Without spin–orbit coupling, masses in compounds of Tl, Pb, Bi, Po or At can be far off, and in our tests on two lead chalcogenides were about four times the measured ones or more."}, "notes": ["The distance to the next band is the least at one k-point, among the states within 0.1 eV of the edge.", "Spin–orbit coupling on its heavy atoms can change the masses markedly.", "The remaining notes are on the crystal's structure and ground state.", "Without spin–orbit coupling, the gap in r²SCAN+rVV10 of a compound of Pb, Bi or Po can be far wider than the real one, as it is in PbTe and Bi₂Te₃.", "With spin–orbit coupling a gap in r²SCAN+rVV10 is usually too narrow, so it needn't be nearer the real one than the gap without."], "caution": "Some of these results are doubtful; see the notes after them.", "values": {"electron_mass_mₑ": 0.47, "electron_density_of_states_mass_mₑ": 1.2, "effective_density_of_conduction_states_at_300_K_per_cm3": 3.4e+19, "conduction_bottom_at": "L", "distance_to_the_next_conduction_band_eV": 0.91, "hole_mass_mₑ": 2.4, "hole_density_of_states_mass_mₑ": 7.5, "effective_density_of_valence_states_at_300_K_per_cm3": 5.2e+20, "valence_top_at": "W", "distance_to_the_next_valence_band_eV": 0.21}, "structure": {"cell": {"a": 11.333}, "sites": [["Cs", "8c", 0.25, 0.25, 0.25], ["Na", "4a", 0, 0, 0], ["Bi", "4b", 0.5, 0.5, 0.5], ["Br", "24e", 0.2501, 0, 0]], "relaxed_in": "r²SCAN+rVV10", "starting_structure": "a calculated one from the Materials Project"}, "ground_state": {"method": "r²SCAN+rVV10", "program": "dft", "energy_above_hull_meV_per_atom": 8, "magnetic_order": "none"}, "notes_on_the_results": {"notes": ["With spin–orbit coupling the conduction bottom is at Γ, so the electrons' masses may differ from these."]}, "run_times": {"this_property": ["r²SCAN+rVV10 single point with band energies, 2 runs (10 atoms, 3×3×3 k-mesh): 26 s (bands at 10 k-points) and 42 s (bands at 39 k-points) on 4 vCPUs (Intel Xeon).", "r²SCAN+rVV10 single point with band energies, 4 runs (10 atoms, 3×3×3 k-mesh): from 12 s (bands at 183 k-points) to 23 s (bands at 320 k-points) on 16 vCPUs (Intel Xeon), summing to 73 s.", "BoltzTraP2, band interpolation and Boltzmann transport (10 atoms, 7 bands, 269 irreducible k-points): 9 s on 4 vCPUs (AMD EPYC).", "Together these used 25 vCPU-minutes."]}}